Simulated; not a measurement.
{"formula": "HfV2MoO6", "space_group": "R3", "property": "refractive index and optical absorption", "method": {"name": "r²SCAN+U by independent particles, moved to HSE06's gap, without excitons, local fields, phonons or spin–orbit coupling", "program": "our DFT code", "known_error": "We have no test on magnets, and in our tests on 54 other crystals with direct gaps over 1.2 eV, it missed the refractive index measured below the gap by 3% on average."}, "notes": ["The onsets share the error of HSE06's gap. In our tests on 44 magnetic insulators of 3d metals, HSE06 missed the measured gap, mostly an edge of absorption, by 0.7 eV on average, and was usually too wide.", "The remaining notes are on the crystal's structure and ground state.", "In r²SCAN+U, our DFT code puts Mo₂O₃, of which our lists have no measured sample, 0.2 eV per Mo below a mixture of Mo and MoO₂, with the metal at its fitted energy. VASP, whose U acts on other orbitals, puts it 0.1 eV above. So the energy of a reaction in which trivalent Mo changes its valence is unsure by a few tenths of an eV per Mo, which can bear on the energy above the hull.", "The gap in r²SCAN+U may be too narrow, but a U on Mo or W can also open a gap in a crystal that is really a metal.", "r²SCAN+U can choose the wrong magnetic order, or give one to a crystal that really has none."], "caution": "Some of these results are doubtful; see the notes after them.", "values": {"refractive_index_at_long_wavelengths": 2.34, "electronic_permittivity": 5.5, "refractive_index_at_589_nm": 3.28, "refractive_index_at_589_nm_by_polarisation": {"across c": 3.56, "along c": 3.13}, "birefringence_at_long_wavelengths": 0.017, "birefringence_at_589_nm": 0.433, "abbe_number": null, "onset_of_direct_absorption_at_1_per_μm_eV": 2.07, "onset_above_band_gap_eV": 0.13, "onset_of_direct_absorption_at_10_per_μm_eV": 2.07, "direct_absorption_at_589_nm_per_μm": 44, "efficiency_of_an_ideal_solar_cell_0.5_μm_thick_by_direct_absorption_percent": 14.4}, "structure": {"cell": {"a": 5.218, "c": 14.505}, "sites": [["Hf", "3a", 0, 0, 0], ["V", "3a", 0, 0, 0.198], ["V", "3a", 0, 0, 0.7017], ["Mo", "3a", 0, 0, 0.5042], ["O", "9b", 0.0013, 0.3029, 0.6045], ["O", "9b", 0.0321, 0.6807, 0.7655]], "relaxed_in": "r²SCAN+U (U = 1 eV on V and 2.7 eV on Mo)", "starting_structure": "a calculated one from the Alexandria database"}, "ground_state": {"method": "r²SCAN+U", "program": "our DFT code", "energy_above_hull_meV_per_atom": 65, "magnetic_order": "antiferromagnetic"}, "notes_on_the_results": {"notes": ["Every transition is moved up by 1.10 eV, which makes the least direct gap 2.07 eV, as in HSE06. The band gap in HSE06 is 1.95 eV, and without phonons nothing is absorbed between the two.", "The transition across r²SCAN+U's least direct gap is weak: its Kane energy 2|p|²/m is 0.02 eV, as a mean over polarisations (0.03 across c and 0.00 along c). No transition at that point up to 3.0 eV higher has a mean Kane energy of 1 eV. But absorption is strong just above that gap, so the transition across the least direct gap doesn't describe the edge.", "Up to 9 eV, the mean ε₂, smoothed by 0.1 eV, has 7 peaks, of which the lowest in energy and the most prominent are 5.0 at 2.1 eV, 1.8 at 3.5 eV, 3.5 at 4.8 eV and 2.8 at 5.5 eV.", "Light of 589 nm lies above the direct gap, so the index there is the real part of a complex one, which we haven't tested and which can change fast with the wavelength. The mean index doesn't rise from 656 nm to 486, where it is 2.76 and 2.12, so it has no Abbe number.", "Sunlight (AM1.5G) offers 15.8 mA/cm² above the band gap of 1.95 eV, of which a film 500 nm thick on a mirror, with no reflection at its front, absorbs 9.6 by direct transitions. With only the radiative loss of a perfect absorber with that gap, a film's efficiency would be 14.4%. That is as uncertain as the absorption near the edge.", "The shift exceeds the gap that it corrects, so the strength of the absorption near the edge is uncertain. Where that absorption is strong, the index is uncertain too, even at long wavelengths. In a magnet one shift for all transitions is crude, and those within an ion's own shell, which colour many such crystals, are missing.", "HSE06 can hold up moments and open a false gap in a compound of a 4d or 5d metal that is really a metal, as many ruthenates and molybdates are.", "The remaining notes are on the crystal's structure and ground state.", "The crystal's relaxation began in space group P1 with 10 atoms in the primitive cell, and ended within 0.03 Å of the higher symmetry of space group R3.", "The lowest calculated mixture of competing phases rests on the fitted energy of Mo, with which that metal's compounds are usually off by 0.1 eV for each of its atoms, and seldom by over 0.3. Alloys and other metal-rich compounds of Mo are left out in r²SCAN+U, and one of them might lower the mixture."]}, "run_times": {"this_property": ["Our DFT code, HSE06 single point with band energies (20 atoms, 32 k-points, bands at 2 k-points, spin-polarised): 73 s on 16 vCPUs (AMD EPYC).", "Our DFT code, r²SCAN+U single point with independent-particle optics (20 atoms, 196 k-points, 195 bands, k·p interpolation between the k-points, spin-polarised): 74 s on 16 vCPUs (AMD EPYC).", "Our DFT code, r²SCAN+U single point with independent-particle optics (20 atoms, 196 k-points, 1 k-point for the optics, 66 empty bands, spin-polarised): 51 s on 16 vCPUs (AMD EPYC).", "Together these used 53 vCPU-minutes."]}}